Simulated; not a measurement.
{"formula": "NiPdPtCu", "space_group": "I-4m2", "property": "orbital make-up of the electronic states", "method": {"name": "r²SCAN, with Löwdin's projections of the states", "program": "our DFT code", "known_error": "In our tests on 61 crystals, our DFT code and VASP agreed within 0.05 eV on a centre and 1 point on a share nine times in ten, but another choice of orbitals often changes a share by 10 to 60% of itself, and typically moves a centre by 0.1 eV, or by 0.3 for an early metal's d and 0.7 for a metal's p."}, "notes": ["Our DFT code projects the states on free atoms' orbitals, made orthogonal by Löwdin's method, and our own script averages over energy, so counts and shares are approximate.", "A shell's centre is the mean energy of the middle 80% of its filled states, over all its element's atoms, and its marks are the means around their 10% and 90% points. Its count includes its share of the bonds, so a formally empty shell has one too.", "Energies are from the Fermi level, and states are counted down to −12 eV. A shell may have gaps between its marks, so its centre is a mean and needn't be a level. Weight in a distant band can pull a mark far out, and the centre too.", "Densities of states are of both spins, and are converged to about 5%, except beside narrow peaks and in dips. Those at the Fermi level are averaged over about 0.1 eV, so beside a steep edge they take in its tail.", "The rest of the states lies in shells that aren't named, such as most elements' outer s, or in no orbital, as between the atoms. Most metals' empty p shells aren't projected on, so their neighbours' counts and shares take in part of that weight.", "These states are calculated without spin–orbit coupling, which would split Pt 5d.", "The remaining notes are on the crystal's structure and ground state.", "r²SCAN can give a metal moments that are too large, or that the real one lacks, and can choose the wrong order."], "values": {"filled_shells": {"Ni 3d": {"electrons_per_atom": 8.7, "centre_eV": -2.14, "lower_mark_eV": -4.4, "upper_mark_eV": -0.7}, "Pd 4d": {"electrons_per_atom": 9.3, "centre_eV": -3.11, "lower_mark_eV": -5.3, "upper_mark_eV": -0.9}, "Pt 5d": {"electrons_per_atom": 9.1, "centre_eV": -3.3, "lower_mark_eV": -5.4, "upper_mark_eV": -0.8}, "Cu 3d": {"electrons_per_atom": 9.7, "centre_eV": -2.4, "lower_mark_eV": -4.3, "upper_mark_eV": -1.0}}, "states_at_the_fermi_level_per_eV_per_atom": 0.68, "mean_states_per_eV_per_atom_in_ranges_from_the_fermi_level": {"−1.5 to 0 eV": 1.63, "−0.3 to 0 eV": 0.62, "0 to 0.3 eV": 0.7, "0 to 1.5 eV": 0.46}, "shares_at_the_fermi_level_percent": {"Ni 3d": 37, "Pt 5d": 22, "Pd 4d": 18, "Cu 3d": 9, "the rest": 14}, "states_at_the_fermi_level_per_eV_per_atom_of_its_element": {"Ni 3d": 1.0, "Pd 4d": 0.48, "Pt 5d": 0.6, "Cu 3d": 0.24}}, "structure": {"cell": {"a": 3.881, "c": 7.006}, "sites": [["Ni", "2a", 0, 0, 0], ["Pd", "2c", 0, 0.5, 0.25], ["Pt", "2d", 0, 0.5, 0.75], ["Cu", "2b", 0, 0, 0.5]], "relaxed_in": "r²SCAN", "starting_structure": "a calculated one from the Alexandria database"}, "ground_state": {"method": "r²SCAN", "program": "our DFT code", "energy_above_hull_meV_per_atom": 25, "magnetic_order": "ferromagnetic"}, "notes_on_the_results": {"notes": ["Within 1.5 eV of the Fermi level the density of states, per eV and atom and averaged over about 0.1 eV, is highest (2.36) at −1.30 eV. Within 1.5 eV of the Fermi level it is lowest (0.21) at +1.35 eV.", "The remaining notes are on the crystal's structure and ground state.", "The crystal's relaxation began in space group F-43m with 4 atoms in the primitive cell, and didn't keep that symmetry."]}, "run_times": {"this_property": ["Our DFT code, r²SCAN single point with density of states (8 atoms, 405 k-points, 2,890-point k-mesh for the density of states, spin-polarised): 2.0 min on 16 vCPUs (Intel Xeon)."]}}